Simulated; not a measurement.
{"formula": "CsNaTe", "space_group": "P4/nmm", "property": "infrared spectrum", "method": {"name": "r²SCAN+rVV10, from the harmonic vibrations at Γ and the Born charges, with the response to a field in r²SCAN", "program": "dft", "known_error": "In our tests of r²SCAN on 200 measured infrared and Raman lines of 41 crystals, half of the frequencies were within 1.6% and nine in ten within 7%, soft ones worst, but no intensity was compared with a measurement."}, "notes": ["By symmetry, the optical modes are 2A1g + B1g + 3Eg, seen in Raman spectra alone; and 2A2u + 2Eu, seen in infrared spectra alone.", "Only a few kinds of bond are examined in naming a mode's motion, so it may also stretch others.", "The lines are at their harmonic, transverse frequencies. Stability away from Γ wasn't calculated. Intensities are areas, averaged over directions and for a mole of the formula as it's written. A relative one has the largest as 100, and is null where symmetry forbids the line. Brackets give the direction of the field that is absorbed. Only the main shares of the kinetic energy are given.", "The values leave out spin–orbit coupling.", "The remaining notes are on the crystal's structure and ground state.", "The gap in r²SCAN+rVV10 is typically 20 to 30% too narrow, by our tests.", "With spin–orbit coupling a gap in r²SCAN+rVV10 is usually too narrow, so it needn't be nearer the real one than the gap without."], "caution": "The crystal's structure or ground state is in some doubt; see the notes after the results.", "structure": {"origin_choice": 2, "cell": {"a": 5.278, "c": 8.508}, "sites": [["Cs", "2c", 0.25, 0.25, 0.3449], ["Na", "2a", 0.75, 0.25, 0], ["Te", "2c", 0.25, 0.25, 0.7998]], "relaxed_in": "r²SCAN+rVV10", "starting_structure": "a calculated one from the Materials Project"}, "values": {"infrared_active_lines": 4, "strongest_line_cm-1": 145, "its_intensity_km_per_mol": 142, "total_intensity_km_per_mol": 249, "highest_polar_longitudinal_frequency_cm-1": 187, "lines": [{"frequency_cm-1": 44, "symmetry": "Eg", "relative_intensity": null, "raman_active": true, "kinetic_energy": "Cs 83%, Te 17%"}, {"frequency_cm-1": 59, "symmetry": "A1g", "relative_intensity": null, "raman_active": true, "kinetic_energy": "Cs 100%"}, {"frequency_cm-1": 61, "symmetry": "Eu (⊥ c)", "relative_intensity": 26, "raman_active": false, "kinetic_energy": "Cs 53%, Te 40%"}, {"frequency_cm-1": 69, "symmetry": "A2u (∥ c)", "relative_intensity": 23, "raman_active": false, "kinetic_energy": "Cs 51%, Te 48%"}, {"frequency_cm-1": 72, "symmetry": "Eg", "relative_intensity": null, "raman_active": true, "kinetic_energy": "Te 78%, Cs 17%"}, {"frequency_cm-1": 84, "symmetry": "A1g", "relative_intensity": null, "raman_active": true, "kinetic_energy": "Te 100%"}, {"frequency_cm-1": 141, "symmetry": "B1g", "relative_intensity": null, "raman_active": true, "kinetic_energy": "Na 100%", "motion": "stretches Na–Te"}, {"frequency_cm-1": 145, "symmetry": "Eu (⊥ c)", "relative_intensity": 100, "raman_active": false, "kinetic_energy": "Na 85%", "motion": "stretches Na–Te"}, {"frequency_cm-1": 169, "symmetry": "Eg", "relative_intensity": null, "raman_active": true, "kinetic_energy": "Na 95%", "motion": "stretches Na–Te"}, {"frequency_cm-1": 175, "symmetry": "A2u (∥ c)", "relative_intensity": 26, "raman_active": false, "kinetic_energy": "Na 91%", "motion": "stretches Na–Te"}]}, "ground_state": {"method": "r²SCAN+rVV10", "program": "dft", "energy_above_hull_meV_per_atom": 0, "magnetic_order": "none"}, "notes_on_the_results": {"notes": ["The Born charges, as means over directions and each element's atoms, are 1.17 for Cs, 0.95 for Na and −2.12 for Te.", "The remaining notes are on the crystal's structure and ground state.", "Learned potentials relaxed some other structures of this formula and put them higher, and DFT didn't calculate them, so one may still be lower."]}, "run_times": {"this_property": ["r²SCAN+rVV10 finite-difference Γ-point phonons with their ground state (6 atoms, 64 k-points): 47 s on 16 vCPUs (Intel Xeon).", "r²SCAN DFPT permittivity and Born charges with their ground state (6 atoms, 64 k-points, further k-points of its own for the field's response): 21 s on 4 vCPUs (AMD EPYC).", "Together these used 14 vCPU-minutes."]}}